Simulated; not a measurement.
{"formula": "Rh5Al", "space_group": "Cmmm", "property": "orbital make-up of the electronic states", "method": {"name": "r²SCAN, with Löwdin's projections of the states", "program": "our DFT code", "known_error": "In our tests on 61 crystals, our DFT code and VASP agreed within 0.05 eV on a centre and 1 point on a share nine times in ten, but another choice of orbitals often changes a share by 10 to 60% of itself, and typically moves a centre by 0.1 eV, or by 0.3 for an early metal's d and 0.7 for a metal's p."}, "notes": ["Our DFT code projects the states on free atoms' orbitals, made orthogonal by Löwdin's method, and our own script averages over energy, so counts and shares are approximate.", "A shell's centre is the mean energy of the middle 80% of its filled states, over all its element's atoms, and its marks are the means around their 10% and 90% points. Its count includes its share of the bonds, so a formally empty shell has one too.", "Energies are from the Fermi level, and states are counted down to −12 eV, or −17 for Al 3p. A shell may have gaps between its marks, so its centre is a mean and needn't be a level. Weight in a distant band can pull a mark far out, and the centre too.", "Densities of states are of both spins, and are converged to about 5%, except beside narrow peaks and in dips. Those at the Fermi level are averaged over about 0.1 eV, so beside a steep edge they take in its tail.", "The rest of the states lies in shells that aren't named, such as most elements' outer s, or in no orbital, as between the atoms. Most metals' empty p shells aren't projected on, so their neighbours' counts and shares take in part of that weight."], "values": {"filled_shells": {"Rh 4d": {"electrons_per_atom": 8.2, "centre_eV": -2.88, "lower_mark_eV": -5.2, "upper_mark_eV": -0.6}, "Al 3p": {"electrons_per_atom": 2.1, "centre_eV": -4.02, "lower_mark_eV": -6.1, "upper_mark_eV": -1.3}}, "states_at_the_fermi_level_per_eV_per_atom": 1.08, "mean_states_per_eV_per_atom_in_ranges_from_the_fermi_level": {"−1.5 to 0 eV": 1.3, "−0.3 to 0 eV": 1.18, "0 to 0.3 eV": 0.99, "0 to 1.5 eV": 0.75}, "shares_at_the_fermi_level_percent": {"Rh 4d": 91, "Al 3p": 2, "the rest": 7}, "states_at_the_fermi_level_per_eV_per_atom_of_its_element": {"Rh 4d": 1.18, "Al 3p": 0.14}}, "structure": {"cell": {"a": 3.789, "b": 11.438, "c": 3.792}, "sites": [["Rh", "2a", 0, 0, 0], ["Rh", "4i", 0, 0.3341, 0], ["Rh", "4j", 0, 0.167, 0.5], ["Al", "2c", 0.5, 0, 0.5]], "relaxed_in": "r²SCAN", "starting_structure": "a calculated one from the Alexandria database"}, "ground_state": {"method": "r²SCAN", "program": "our DFT code", "energy_above_hull_meV_per_atom": 67, "magnetic_order": "none"}, "notes_on_the_results": {"notes": ["Within 1.5 eV of the Fermi level the density of states, per eV and atom and averaged over about 0.1 eV, is highest (1.54) at −0.90 eV. Within 1.5 eV of the Fermi level it is lowest (0.33) at the upper end of that range."]}, "run_times": {"this_property": ["Our DFT code, r²SCAN single point with density of states (6 atoms, 900 k-points, 5,508-point k-mesh for the density of states): 12 s on 16 vCPUs (AMD EPYC)."]}}